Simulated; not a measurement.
{"formula": "Ge7Si9", "space_group": "P1", "property": "band gap under pressure", "method": {"name": "r²SCAN, from cells of slightly less and more volume with the shape and atoms relaxed, at 0 K", "program": "dft", "known_error": "In our tests of r²SCAN on nine mostly stiff crystals without moments, the gap's dE/d ln V was on average 1.0 eV from the measured one and its dE/dP 7 meV per GPa, though a soft crystal's error per GPa can be many times that."}, "structure": {"cell": {"a": 7.827, "b": 7.831, "c": 11.07, "alpha": 90, "beta": 89.99, "gamma": 90}, "sites": [["Ge", "1a", 0, 0, 0], ["Ge", "1a", 0.0003, 0.4942, 0.4994], ["Ge", "1a", 0.2482, 0.494, 0.1236], ["Ge", "1a", 0.2503, 0.7521, 0.2481], ["Ge", "1a", 0.252, 0.4981, 0.6296], ["Ge", "1a", 0.4953, 0.2483, 0.3771], ["Ge", "1a", 0.4953, 0.7504, 0.8791], ["Ge", "1a", 0.4992, 0.7494, 0.3796], ["Ge", "1a", 0.7463, 0.4941, 0.627], ["Ge", "1a", 0.748, 0.7494, 0.2465], ["Ge", "1a", 0.75, 0.0039, 0.6256], ["Ge", "1a", 0.7519, 0.2483, 0.249], ["Ge", "1a", 0.7519, 0.7495, 0.7528], ["Ge", "1a", 0.9991, 0.7532, 0.3768], ["Si", "1a", 0.0028, 0.0035, 0.502], ["Si", "1a", 0.0027, 0.2447, 0.3744], ["Si", "1a", 0.0027, 0.7469, 0.8764], ["Si", "1a", 0.2466, 0.2457, 0.2506], ["Si", "1a", 0.2465, 0.752, 0.7517], ["Si", "1a", 0.2483, 0.0001, 0.6282], ["Si", "1a", 0.2499, 0.246, 0.7538], ["Si", "1a", 0.2518, 0.0035, 0.1251], ["Si", "1a", 0.4957, 0, 0.5045], ["Si", "1a", 0.4984, 0.0037, 0.0024], ["Si", "1a", 0.498, 0.4978, 0.5021], ["Si", "1a", 0.4991, 0.2478, 0.8766], ["Si", "1a", 0.5008, 0.4945, 1.0001], ["Si", "1a", 0.7465, 0, 0.1228], ["Si", "1a", 0.7483, 0.2483, 0.7551], ["Si", "1a", 0.7499, 0.4978, 0.1213], ["Si", "1a", 0.9975, 0.498, 0.9975], ["Si", "1a", 0.9992, 0.2511, 0.8742]], "relaxed_in": "r²SCAN", "starting_structure": "a calculated one from the Open Quantum Materials Database"}, "values": {"gap_slope_with_pressure_meV_per_GPa": -16.2, "gap_slope_with_log_volume_eV": 1.39, "least_direct_gap_slope_with_log_volume_eV": 1.05, "hydrostatic_bulk_modulus_GPa": 86.0}, "ground_state": {"method": "r²SCAN", "program": "dft", "energy_above_hull_meV_per_atom": 9, "band_gap_eV": 0.68, "magnetic_order": "none"}, "notes_on_the_results": {"notes": ["With 2% less and more volume (steps of 0.02 in ln V), and the shape and atoms relaxed, the pressure changes by +1.80 and −1.64 GPa, which is a bulk modulus of 86.0 GPa. Each 1% of volume changes a by 0.34%, b by 0.34% and c by 0.33%, and the angles too.", "The r²SCAN gap changes by −28 meV when squeezed and by +27 meV when stretched, so dE/d ln V is 1.39 eV and dE/dP is −16.2 meV per GPa.", "The least direct gap changes by −25 meV when squeezed and by +17 meV when stretched, so its dE/d ln V is 1.05 eV and its dE/dP is −12.2 meV per GPa.", "The remaining notes are on the crystal's structure and ground state.", "At its size, the gap in r²SCAN is typically 20 to 40% too narrow, by our tests, and can be under half the real one."]}, "run_times": {"this_property": ["r²SCAN relaxation in a fixed cell, 9 runs (32 atoms, 64 k-points): from 27 s (1 step) to 2.9 min (4 steps) on 16 vCPUs, summing to 15 min.", "r²SCAN single point with band energies, 3 runs (32 atoms, 36 k-points, bands at 67 k-points): 29 s to 2.6 min each on 16 vCPUs, summing to 4.3 min.", "Together these used 5.0 vCPU-hours."]}}